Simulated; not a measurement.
{"formula": "ZnBeS2", "space_group": "R3m", "property": "second-order optical susceptibility", "method": {"name": "r²SCAN perturbation theory to third order, for the electrons at low frequency with the ions held", "program": "The DFT code, with our own scripts for the figures over directions", "known_error": "In our tests on 17 crystals with gaps over 1.5 eV in r²SCAN, a main entry was typically 15% from the one measured with infrared light and at worst 3 times it, in NaNO₂, and small entries were far rougher."}, "notes": ["The response has local fields but no excitons, and keeps r²SCAN's own gap, which is about 3.5 eV on its k-mesh, though a mesh can miss the band edges.", "d is half of χ⁽²⁾, in Voigt's notation with x along a and z along c. Symmetry, and Kleinman's at low frequency, gives the entries that aren't listed, and all change sign in the inverted crystal.", "A powder's d is Kurtz and Perry's root mean square over orientations, which ignores phase matching. The largest d is a size, without its sign.", "The remaining notes are on the crystal's structure and ground state.", "The gap in r²SCAN is typically 20 to 30% too narrow, by our tests."], "structure": {"cell": {"a": 3.629, "c": 17.867}, "sites": [["Zn", "3a", 0, 0, 0], ["Be", "3a", 0, 0, 0.4994], ["S", "3a", 0, 0, 0.1297], ["S", "3a", 0, 0, 0.6162]], "relaxed_in": "r²SCAN", "starting_structure": "a calculated one from the Materials Project"}, "values": {"powder_d_pm_per_V": 4.27, "largest_d_with_pump_and_harmonic_polarised_alike_pm_per_V": 7.56, "light_polarised_for_that_d": "along c", "d_pm_per_V": {"d33": 7.56, "d22": -3.85, "d31": -2.32}, "refractive_indices_for_light_polarised": {"across c": 2.267, "along c": 2.296}, "miller_ratio_pm_per_V": 0.058}, "ground_state": {"method": "r²SCAN", "program": "dft", "energy_above_hull_meV_per_atom": 51, "magnetic_order": "none"}, "notes_on_the_results": {"notes": ["Miller's ratio is the powder's d over the cube of the mean linear susceptibility. The run bounds its own numerical error at 0.01 pm/V in an entry of d."]}, "run_times": {"this_property": ["r²SCAN DFPT Raman tensors and χ⁽²⁾ with their ground state (4 atoms, 5×5×5 k-mesh, 8×8×8 k-mesh for the density and further k-points of its own for the field's response): 27 s on 16 vCPUs (Intel Xeon)."]}}